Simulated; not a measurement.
{"formula": "MnSbS2Br", "space_group": "C2/m", "property": "band gap", "method": {"name": "HSE06, without phonons or spin–orbit coupling, but for the values that name the coupling", "program": "dft", "known_error": "We have no test on such magnets, and in our tests on 44 magnetic insulators of 3d metals HSE06 missed the measured gap by 0.7 eV on average."}, "notes": ["Whether the gap is direct is judged in the zone of the magnetic cell, which is twice as large as the crystal's primitive cell and folds its bands.", "That is with the moments along c, and is only an estimate, since a magnet's band edges may be other states in the two methods.", "The remaining notes are on the crystal's structure and ground state.", "r²SCAN+rVV10 can choose the wrong magnetic order, or give one to a crystal that really has none."], "values": {"band_gap_eV": 2.26, "gap_type": "indirect", "least_direct_gap_eV": 2.42, "band_gap_with_spin_orbit_eV": 2.2}, "structure": {"cell": {"a": 12.559, "b": 3.84, "c": 9.47, "beta": 91.63}, "sites": [["Mn", "2a", 0, 0, 0], ["Mn", "2c", 0, 0, 0.5], ["Sb", "4i", 0.2908, 0, 0.1921], ["S", "4i", 0.0728, 0, 0.7571], ["S", "4i", 0.361, 0, 0.9489], ["Br", "4i", 0.3655, 0, 0.5672]], "relaxed_in": "r²SCAN+rVV10", "starting_structure": "a measured one from the Crystallography Open Database"}, "ground_state": {"method": "r²SCAN+rVV10", "program": "dft", "energy_above_hull_meV_per_atom": 0, "band_gap_eV": 1.52, "band_gap_with_spin_orbit_eV": 1.46, "magnetic_order": "antiferromagnetic"}, "notes_on_the_results": {"notes": ["The gap with spin–orbit coupling is HSE06's, less the 0.06 eV that the coupling takes from the gap in r²SCAN+rVV10 on this structure."]}, "run_times": {"this_property": ["HSE06 single point with band energies (20 atoms, 18 k-points, bands at 7 k-points, spin-polarised): 62 s on 16 vCPUs (AMD EPYC)."]}}